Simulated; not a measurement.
{"film": "amorphous In–Ga oxide (In:Ga = 2:1)", "defect": "one or two trapped holes", "method": "Plane-wave PAW DFT in our DFT code, at the one k-point (¼, ¼, ¼) and at the film's own fixed lattice. r²SCAN found the structures, with the middle of a smooth cutoff at 330 eV in the searches and then at 540 eV. HSE06, DD-PBE0 and HISS are single points at those structures, at 510 eV. DD-PBE0 has 1/ε∞ = 0.259 of exact exchange, by the film's calculated ε∞, and HISS is a double range-separated hybrid. An even number of electrons was relaxed without spin, and then tested for a lower magnetic state in r²SCAN, but not in the hybrids. \"HSE06, relaxed\" is no single point, but has each structure converged again in HSE06. At each charge DFT relaxed starting structures about the site. Where a first round of those gave a form of the wanted sort, with an even number of electrons, a learned potential proposed more. The lowest form of that sort was taken, which needn't be the lowest in the cell. Where hops were searched, it then settled, step by step, into any lower minimum that it reaches with its charge kept, either over less than 0.2 eV or, if that minimum is no hop away, by a way no higher than its lowest hop. The film wasn't annealed about it. No atom comes or goes, and charge 0 is the perfect film. At +2 two O are bonded, as a peroxide. The first starts lay within about 3.5 Å of the chosen O, and were followed wherever they relaxed to. At +1 one hole is trapped, within 4.2 Å of the chosen O, and may lie on other atoms. A single hole counts as trapped if two atoms have at least 0.45 of its spin in r²SCAN, by Hirshfeld's moments. r²SCAN tends to spread a hole, and to distort the film too little about it. It may find none where a hybrid would, and the hybrids' single points may bind one too weakly. That, or a missed form, would make the correlation energy U too low. So a hole was also relaxed in HSE06 directly, with the metals pushed back from one O near the defect, and the spin set there. It began from r²SCAN's lowest minimum, or from the form with no hole, and r²SCAN's starts may include its result. In \"HSE06, relaxed\", levels and comparisons between sites take the lower of the two forms, unless that hole went over 4.2 Å away. Where it's over 0.1 eV the lower, those comparisons leave out the other methods' values that involve this charge, as a film's means always do. They leave out those values in every method where HSE06's hole didn't stay at the defect, and r²SCAN's lies over 0.2 eV above one that spread or went elsewhere. A formation energy has the Fermi level at the same method's conduction edge and has Kumagai and Oba's correction for a charge's images. A level (q/q′) is the Fermi level at which those charges' lowest forms tie. Unless they say otherwise, levels are counted from the same method's conduction edge in the perfect cell, with its atoms at rest, so a positive one is in the band. The valence edge is that cell's highest filled level, and a level under it means that the holes would rather be in the band. Two charges' forms may lie at different places, and what is calculated from both then includes the energy of that move. A site that has no such form, as one that traps nothing, has no value. Two sites that lead to one form count once. Each quantity is over the sites that have it in all the methods shown, if there are at least four, and a method that lacks over a fifth of its sites isn't shown. Any groups are by the metals about the defect's anion, or for a level or a filling about the O that was taken out.", "film's_making": "The film is modelled by 8 cubic, periodic and stoichiometric cells of 180 atoms, with no surface and no hydrogen of their own. A learned potential cooled each from a melt, at 10 K/ps from 1,900 to 700 K, at no pressure. r²SCAN relaxed the cells to zero pressure, though a cube keeps a shear stress of about 1 GPa, and aged them: it put a vacancy (neutral, and +2) or a proton at each O, or a hydride beside each metal atom, relaxed, undid that and relaxed again, and kept any form that was over 0.04 eV lower with no O–O or metal–metal bond. A wider search can still find lower ones. A sputtered or ALD film isn't made so, and its structure may differ.", "known_errors": {"levels": "At 30 sites of ten such defects in three compositions, r²SCAN's search was repeated with up to twice the starts and other random shakes. Of their 55 forms, 51 kept their energy within 0.05 eV. The other four differed by 0.3 to 0.5 eV (20 to 35% of r²SCAN's mean gap), two each way, so a search can miss a lower form. In cells four times as large, relaxed again in r²SCAN at the lower cutoff and with no new search, 55 formation energies moved by 0.13 eV, and 39 levels by 0.12 (root mean squares; both about 9% of that gap). Those of charged added O, of two holes and of two trapped electrons moved by up to 0.5. One lone hole spread further there. At the same structures, 16 r²SCAN levels differed in VASP by 0.04 eV, and 47 formation energies by 0.08 (root mean squares; 3 and 6% of that gap). From each method's conduction edge, 27 two-electron levels of added O, and of N, F or Cl in an O's place, lay on average 0.60 eV higher in r²SCAN than in the RPA with G₀W₀'s edge, and 0.42 higher in HSE06 (20 and 14% of G₀W₀'s gap). DD-PBE0's and HISS's differed from the RPA's by 2 and 4% of it (root mean squares)."}, "lab_check": {"levels": "No energy or level of this defect in an amorphous film was compared with a measurement, so those and their trends with composition are unchecked. We found no sound measured energy of a peroxide of In, Ga or Zn. In crystals, the enthalpies of making Li₂O₂, SrO₂ and BaO₂ from their metals' oxides and O₂ were compared with measured ones, at 298 K and with r²SCAN's harmonic modes. HSE06's were too high by 0.29 eV for each added O (a root mean square; 49% of their size), which misses our bar of 0.2 eV, DD-PBE0's by 49%, HISS's by 41% and r²SCAN's by 27%. HSE06's changes between metals were off by 17% of the measured changes, within our bar of 50%. In crystalline β-Ga₂O₃ a spin resonance is put down to a hole that traps itself on one O, though that is disputed. r²SCAN's search found none there, which is a miss. HSE06's direct relaxation was added after that, and so doesn't count, but traps one, with its level 0.14 eV (3% of the gap) over the valence edge. HSE06's gap of amorphous InGaZnO₄ is 21% under measured ones, and DD-PBE0's and HISS's are 8 to 9% over."}, "density_g/cm³": 6.44, "sites": "8 in 8 cells, each an O that was chosen for having the largest share of its cell's highest filled level in r²SCAN", "of_which_are_in_a_lower_form_of_their_cell,_to_which_the_defect_led,_and_needn't_be_typical": 1, "mean_gap_eV": {"r²SCAN": 1.44, "HSE06": 2.44, "DD-PBE0": 3.22, "HISS": 3.4, "HSE06, relaxed": 2.5}, "sites_with_a_form_from_r²SCAN's_search,_by_charge": {"+2": 8, "+1": 8}, "the level (+2/0) from the conduction edge, in eV": {"sites": 7, "mean": {"r²SCAN": -1.17, "HSE06": -1.28, "DD-PBE0": -1.63, "HISS": -1.73, "HSE06, relaxed": -1.31}, "standard_deviation": {"r²SCAN": 0.14, "HSE06": 0.12, "DD-PBE0": 0.12, "HISS": 0.11, "HSE06, relaxed": 0.13}, "least": {"r²SCAN": -1.34, "HSE06": -1.44, "DD-PBE0": -1.79, "HISS": -1.87, "HSE06, relaxed": -1.46}, "most": {"r²SCAN": -0.97, "HSE06": -1.14, "DD-PBE0": -1.48, "HISS": -1.59, "HSE06, relaxed": -1.14}}, "the level (+2/+1) from the conduction edge, in eV": {"sites": 7, "mean": {"HSE06, relaxed": -0.93}, "standard_deviation": {"HSE06, relaxed": 0.15}, "least": {"HSE06, relaxed": -1.16}, "most": {"HSE06, relaxed": -0.75}}, "the level (+1/0) from the conduction edge, in eV": {"sites": 8, "mean": {"HSE06, relaxed": -1.69}, "standard_deviation": {"HSE06, relaxed": 0.14}, "least": {"HSE06, relaxed": -1.94}, "most": {"HSE06, relaxed": -1.52}}, "the level (+2/0) over the valence edge, in eV": {"sites": 7, "mean": {"r²SCAN": 0.29, "HSE06": 1.16, "DD-PBE0": 1.6, "HISS": 1.68, "HSE06, relaxed": 1.2}, "standard_deviation": {"r²SCAN": 0.09, "HSE06": 0.06, "DD-PBE0": 0.06, "HISS": 0.06, "HSE06, relaxed": 0.06}, "least": {"r²SCAN": 0.18, "HSE06": 1.07, "DD-PBE0": 1.51, "HISS": 1.58, "HSE06, relaxed": 1.11}, "most": {"r²SCAN": 0.43, "HSE06": 1.25, "DD-PBE0": 1.68, "HISS": 1.75, "HSE06, relaxed": 1.28}}, "the level (+2/+1) over the valence edge, in eV": {"sites": 7, "mean": {"HSE06, relaxed": 1.58}, "standard_deviation": {"HSE06, relaxed": 0.13}, "least": {"HSE06, relaxed": 1.35}, "most": {"HSE06, relaxed": 1.7}}, "the level (+1/0) over the valence edge, in eV": {"sites": 8, "mean": {"HSE06, relaxed": 0.82}, "standard_deviation": {"HSE06, relaxed": 0.09}, "least": {"HSE06, relaxed": 0.64}, "most": {"HSE06, relaxed": 0.9}}, "the correlation energy U, which is the second electron's level less the first's, in eV": {"sites": 7, "mean": {"HSE06, relaxed": -0.76}, "standard_deviation": {"HSE06, relaxed": 0.18}, "least": {"HSE06, relaxed": -1.0}, "most": {"HSE06, relaxed": -0.47}}, "the formation energy at charge +2, in eV": {"sites": 7, "mean": {"r²SCAN": 2.33, "HSE06": 2.57, "DD-PBE0": 3.25, "HISS": 3.46, "HSE06, relaxed": 2.61}, "standard_deviation": {"r²SCAN": 0.29, "HSE06": 0.24, "DD-PBE0": 0.24, "HISS": 0.22, "HSE06, relaxed": 0.25}, "least": {"r²SCAN": 1.94, "HSE06": 2.27, "DD-PBE0": 2.96, "HISS": 3.19, "HSE06, relaxed": 2.28}, "most": {"r²SCAN": 2.69, "HSE06": 2.88, "DD-PBE0": 3.57, "HISS": 3.74, "HSE06, relaxed": 2.91}}, "the formation energy at charge +1, in eV": {"sites": 8, "mean": {"HSE06, relaxed": 1.69}, "standard_deviation": {"HSE06, relaxed": 0.14}, "least": {"HSE06, relaxed": 1.52}, "most": {"HSE06, relaxed": 1.94}}}